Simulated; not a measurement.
{"formula": "Sc8Ge3PSe4", "space_group": "R-3m", "property": "relaxed structure and formation energy", "method": {"name": "r²SCAN", "program": "dft", "known_error": "On compounds other than oxides and halides in our tests, it missed measured formation enthalpies by 0.06 eV per atom and volumes by 1.6% on average. Its competing phases and elements may have used any of our builds. Put on one zero, their energies agreed within 0.13 meV per atom in nine of ten, but about one magnetic run in fifty ended in another state."}, "notes": ["A learned potential took the relaxation's first steps, and DFT finished it. No distortion of lower symmetry was looked for, except any that an order of spins or orbitals brings, so the crystal may be unstable against one.", "The hull is built from a list of measured and predicted phases of these elements, in the same method. Most of those were relaxed by a learned potential and then loosely by DFT, which in a few left the potential's cell as it was.", "In our tests the cohesive energies of 22 transition metals missed by 0.4 eV per atom on average, and a compound carries its elements' errors in proportion.", "The states at the Fermi level are averaged over about 0.1 eV.", "A label such as Sc1 counts that element's sites, in the structure's order.", "The formation energy is relative to hcp Sc (ferromagnetic in r²SCAN, unlike the real metal; the moments lower that metal by about 40 meV per Sc atom), diamond Ge, black P (measured enthalpies usually start from red P or else from white P, which lies higher) and trigonal Se.", "Our list of phases has no other structure of this formula, so none was compared."], "values": {"formation_energy_eV_per_atom": -1.538, "energy_above_hull_meV_per_atom": 0, "cohesive_energy_eV_per_atom": 5.12, "band_gap_eV": 0.0, "states_at_fermi_level_per_eV_per_atom": 0.19, "unenhanced_sommerfeld_coefficient_mJ_per_K2_per_mol_of_atoms": 0.44, "density_g_per_cm3": 4.67, "volume_Å3_per_atom": 20.56, "magnetic_order": "none", "dimensions_of_bonding": 3, "is_polar": false, "nearest_neighbours_Å": {"Sc–P": 2.67, "Sc–Ge": 2.68, "Sc–Se": 2.79}, "neighbours": {"Sc1": "3 Ge at 2.69 Å and 3 Se at 2.79 Å", "Sc2": "1 P at 2.67 Å, 2 Ge at 2.68 Å and 3 Se (2 at 2.80 and 1 at 2.81 Å) [ScPSe₃, with angles of 87, 91 and 176°]", "Ge": "6 Sc (4 at 2.68 and 2 at 2.69 Å) [octahedron]", "P": "6 Sc at 2.67 Å [PSc₆ octahedron]", "Se1": "6 Sc at 2.81 Å [SeSc₆ octahedron]", "Se2": "6 Sc (2 at 2.79 and 4 at 2.80 Å) [SeSc₆ octahedron, angles 87 to 93°]"}, "shortest_distances_of_other_pairs_Å": {"Sc–Sc": 3.7, "Ge–Ge": 3.86}, "lowest_mixture_of_other_formulas": [{"formula": "Sc4GePSe2", "space_group": "P2/m", "share_of_atoms": 0.5, "formation_energy_eV_per_atom": -1.644, "structure_is_from": "Alexandria"}, {"formula": "Sc3GeSe2", "space_group": "Immm", "share_of_atoms": 0.375, "formation_energy_eV_per_atom": -1.603, "structure_is_from": "OQMD"}, {"formula": "ScGe", "space_group": "Cmcm", "share_of_atoms": 0.125, "formation_energy_eV_per_atom": -0.895, "structure_is_from": "the Materials Project"}], "energy_above_that_mixture_meV_per_atom": -3}, "structure": {"cell": {"a": 7.72, "c": 19.125}, "sites": [["Sc", "6c", 0, 0, 0.2459], ["Sc", "18h", 0.166, 0.834, 0.5775], ["Ge", "9d", 0.5, 0, 0.5], ["P", "3b", 0, 0, 0.5], ["Se", "3a", 0, 0, 0], ["Se", "9e", 0.5, 0, 0]], "relaxed_in": "r²SCAN", "before_relaxation": {"source": "a calculated one from the Alexandria database", "space_group": "R-3m", "cell": {"a": 7.729, "c": 19.17}, "sites": [["Sc", "6c", 0, 0, 0.2465], ["Sc", "18h", 0.1654, 0.8346, 0.5779], ["Ge", "9d", 0.5, 0, 0.5], ["P", "3b", 0, 0, 0.5], ["Se", "3a", 0, 0, 0], ["Se", "9e", 0.5, 0, 0]]}}, "notes_on_the_results": {"notes": ["Through its 3 Se, Sc1 shares edges with 3 Sc, and corners with 9 Sc (Sc–Se–Sc 87 to 180°). Through its 1 P and 3 Se, Sc2 shares edges with 5 Sc, and corners with 10 Sc (Sc–P/Se–Sc 87 to 180°). That count leaves out Ge.", "No lower state came from starting with parallel spins."]}, "run_times": {"relaxation_and_ground_state": ["The learned potential PET-MAD, first guess at the structure, which DFT may not use (16 atoms): 16 s on 4 vCPUs (AMD EPYC).", "r²SCAN single point, 2 runs (16 atoms): 12 s (5×5×5 k-mesh, light settings) and 13 s (3×3×3 k-mesh, spin-polarised) on 4 vCPUs (AMD EPYC).", "r²SCAN single point, 3 runs (16 atoms): from 7 s (5×5×5 k-mesh, spin-polarised, light settings) to 18 s (9×9×9 k-mesh) on 16 vCPUs (AMD EPYC), summing to 33 s.", "r²SCAN relaxation (16 atoms, 5×5×5 k-mesh, 5 steps): 12 s on 16 vCPUs (AMD EPYC).", "r²SCAN single point with band energies (16 atoms, 5×5×5 k-mesh, bands at 101 k-points): 19 s on 16 vCPUs (AMD EPYC).", "Together these used 20 vCPU-minutes."]}}